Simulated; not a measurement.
{"formula": "Zn3GeTe2F6", "space_group": "C2", "property": "piezoelectric response", "method": {"name": "r²SCAN, from the Berry phases and stresses of strained cells, the Born charges and the vibrations at Γ, at 0 K", "program": "dft", "known_error": "In our tests of r²SCAN on three crystals like wurtzite, d₃₃ was 2 to 20% from the measured one, and a soft crystal's coefficients, or those whose electrons' and atoms' parts largely cancel, can be much further off."}, "notes": ["The coefficients are the independent ones of one domain, in Voigt's notation, with x along a and y in the plane of a and b. e is for a held strain, and d for a free crystal. Both change sign in the inverted crystal.", "The values leave out spin–orbit coupling.", "The remaining notes are on the crystal's structure and ground state.", "The gap of a halide in r²SCAN is typically 25 to 35% too narrow, by our tests.", "With spin–orbit coupling a gap in r²SCAN is usually too narrow, so it needn't be nearer the real one than the gap without."], "values": {"largest_longitudinal_e_C_per_m2": 0.4, "largest_longitudinal_d_pC_per_N": 8.3, "largest_shear_d_pC_per_N": 16.5, "size_of_hydrostatic_d_pC_per_N": 2.8, "largest_longitudinal_g_mV_m_per_N": 94.4, "largest_thickness_coupling_k2_percent": 2.4, "largest_shear_thickness_coupling_k2_percent": 6.8, "largest_clamped_film_e31f_C_per_m2": 0.45, "largest_harvesting_figure_GPa": 2.4, "e_C_per_m2": {"e14": 0.2, "e16": 0.31, "e21": 0.32, "e22": -0.05, "e23": -0.03, "e25": 0.09, "e34": -0.01, "e36": 0.09}, "d_pC_per_N": {"d14": 6.7, "d16": 14.7, "d21": 7.2, "d22": -2.9, "d23": -1.5, "d25": -1.0, "d34": -0.4, "d36": 4.1}, "elastic_constants_GPa": {"C11": 66.1, "C12": 31.2, "C13": 29.0, "C22": 74.7, "C23": 37.5, "C33": 84.8, "C44": 30.5, "C55": 20.7, "C66": 21.3, "C15": 17.3, "C25": 3.0, "C35": 5.0, "C46": -0.2}}, "structure": {"cell": {"a": 12.852, "b": 7.032, "c": 4.533, "beta": 94.61}, "sites": [["Zn", "2a", 0, 0, 0], ["Zn", "4c", 0.2107, 0.3165, 0.7408], ["Ge", "2b", 0, 0.6191, 0.5], ["Te", "4c", 0.1774, 0.1258, 0.2256], ["F", "4c", 0.0609, 0.8078, 0.7347], ["F", "4c", 0.0611, 0.4366, 0.7352], ["F", "4c", 0.1108, 0.6253, 0.2918]], "relaxed_in": "r²SCAN", "starting_structure": "a calculated one from the Alexandria database"}, "ground_state": {"method": "r²SCAN", "program": "dft", "energy_above_hull_meV_per_atom": 44, "magnetic_order": "none"}, "notes_on_the_results": {"notes": ["The longitudinal e is largest in size along (x, y, z) = (0.78, 0.56, 0.26), at +0.40 C/m². Of that, −0.18 comes from the electrons with the atoms held, and +0.58 from the atoms' shifts, to which the vibration at 153 cm⁻¹ (49% F, 33% Zn and 15% Ge, by kinetic energy) gives +0.30.", "A plate's most nearly longitudinal thickness vibration has a coupling k² of up to 2.4%, with the plate's normal along (x, y, z) = (0.83, 0.56, 0.06). Along it, the static permittivity with the cell held is 9.2, and the stiffness against stretching is 73 GPa. A shear thickness vibration's k² is up to 6.8%, with the normal along (x, y, z) = (0.97, 0.00, 0.23). Its motion is along (x, y, z) = (0.00, 1.00, 0.00), with an e of 0.36 C/m² in size and a stiffness at zero field of 21.7 GPa. The static permittivity along that normal is 9.3.", "In a film that its substrate holds in the plane, the transverse coefficient e₃₁,f, which is the charge on its faces for a stretch in the plane, is up to 0.45 C/m² in size, with the film's normal along (x, y, z) = (0.84, 0.52, 0.16). With that normal, e₃₁,f is −0.45 C/m² for a stretch along (x, y, z) = (−0.40, 0.80, −0.45), against −0.14 for one across that. Of the −0.45, +0.15 comes from the electrons with the atoms held, and −0.60 from the atoms' shifts, to which the vibration at 153 cm⁻¹ (49% F, 33% Zn and 15% Ge, by kinetic energy) gives −0.41. The harvesting figure e₃₁,f²/ε is up to 2.4 GPa, with the normal along (x, y, z) = (0.86, 0.50, 0.09), where the film's relative permittivity is 9.4.", "In size, the largest longitudinal d is 8.3 pC/N, along (x, y, z) = (0.82, 0.54, 0.16). The largest voltage coefficient g of a plate with electrodes on its faces, which is d over the free crystal's permittivity, both along its normal, is 94.4 mV m/N, along (x, y, z) = (0.85, 0.53, 0.07). The largest shear coefficient of any cut is 16.5 pC/N in size, with the field along (x, y, z) = (0.95, 0.00, 0.30), and the shear in a plane that contains the field. The hydrostatic coefficient, which is the polarisation that an equal pressure on all sides gives, is 2.8 pC/N in size. For a field along the polar axis, in whichever sense gives the larger result, the least of the three principal strain coefficients is −2.9 pC/N."]}, "run_times": {"this_property": ["r²SCAN DFPT Γ-point phonons, permittivity and Born charges with their ground state (12 atoms, 75 k-points, further k-points of its own for the field's response): 2.2 min on 16 vCPUs (Intel Xeon).", "r²SCAN single point with Berry-phase polarisation, 9 runs (12 atoms, 96 k-points): 27 to 54 s each on 4 vCPUs (Intel Xeon), summing to 5.5 min.", "Together these used 58 vCPU-minutes."]}}